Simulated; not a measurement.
{"material": "amorphous Zr₆₆.₇Co₃₃.₃", "nominal_atomic_percent": {"Co": 33.3, "Zr": 66.7}, "how_its_cells_were_made": "The learned potential PET-OMat-S 1.0 cooled 6 melts of about 102 atoms (starting temperature 1800 to 1900 K) at 14 to 15 K/ps, with its pressure corrected to DFT's, to 45% of their starting temperature, and then to 300 K in a few ps. VASP, in r²SCAN at one k-point, with collinear spin from a ferromagnetic start, then relaxed each glass's atoms and volume at 0 K. So fast a quench leaves more disorder than a real glass has, and the composition may really crystallise or unmix.", "cell": "Number 2 of 6. One cell's values scatter about the glass's.", "atoms_in_the_cell": {"Co": 34, "Zr": 68}, "structure": {"method": "A learned potential's quench, relaxed in r²SCAN by VASP.", "cubic_cell_side_angstrom": 12.384, "positions_angstrom": {"Co": [[7.69, 11.13, 2.19], [6.15, 4.45, 10.51], [4.22, 6.14, 5.59], [1.18, 10.23, 6.22], [4.36, 3.34, 5.04], [1.6, 1.82, 8.34], [3.65, 10.06, 0.87], [5.13, 6.7, 2.88], [9.81, 7.52, 3.64], [3.71, 5.97, 7.85], [7.78, 1.0, 11.61], [6.02, 6.62, 7.33], [10.19, 11.35, 5.2], [8.11, 9.67, 10.14], [0.49, 5.37, 5.45], [8.16, 3.43, 3.48], [4.68, 10.85, 8.22], [2.5, 7.49, 10.11], [2.68, 5.24, 11.51], [9.83, 6.26, 11.03], [5.47, 2.22, 9.49], [6.91, 1.45, 7.69], [2.69, 2.49, 3.28], [7.41, 7.52, 3.77], [0.97, 9.42, 3.84], [11.82, 10.3, 9.61], [11.01, 11.6, 12.31], [2.47, 12.07, 0.2], [8.33, 0.27, 4.17], [10.95, 1.78, 9.09], [8.49, 8.41, 1.61], [4.21, 0.94, 4.71], [11.22, 4.32, 12.08], [0.34, 8.05, 0.84]], "Zr": [[2.98, 2.51, 0.63], [5.7, 4.09, 7.55], [10.61, 4.38, 9.57], [12.37, 11.81, 4.19], [3.51, 3.63, 9.73], [9.99, 8.07, 9.27], [2.92, 7.53, 0.4], [2.21, 11.47, 8.32], [10.84, 9.18, 11.81], [8.29, 4.26, 12.03], [11.83, 11.85, 7.37], [0.35, 1.51, 1.32], [11.93, 3.01, 7.08], [7.85, 5.81, 9.13], [2.87, 12.33, 2.71], [6.51, 12.05, 9.75], [1.83, 1.19, 5.71], [10.38, 3.46, 1.86], [1.93, 7.37, 5.78], [11.37, 8.9, 5.36], [5.58, 8.42, 5.27], [5.19, 2.81, 2.7], [7.69, 7.57, 11.7], [3.42, 10.8, 5.56], [3.14, 5.25, 3.39], [0.97, 4.77, 1.04], [4.86, 6.56, 10.07], [10.39, 6.57, 1.09], [8.14, 2.52, 9.52], [0.25, 6.94, 3.23], [8.35, 7.17, 6.16], [5.75, 2.36, 11.91], [2.55, 4.06, 6.42], [8.27, 9.9, 4.27], [9.7, 11.68, 9.83], [10.16, 12.33, 2.13], [5.74, 11.72, 3.56], [6.79, 2.01, 5.24], [0.49, 8.7, 8.19], [9.23, 10.02, 7.27], [10.21, 1.98, 4.52], [1.67, 9.72, 10.94], [3.62, 8.59, 8.01], [10.02, 5.17, 4.29], [0.48, 3.52, 3.84], [0.78, 10.56, 1.36], [8.25, 10.81, 12.36], [4.31, 1.24, 7.41], [8.84, 3.93, 6.81], [6.6, 8.78, 8.51], [3.51, 0.46, 10.54], [11.14, 6.16, 7.0], [4.78, 9.64, 10.91], [4.97, 5.27, 0.54], [10.64, 9.46, 2.46], [0.35, 0.13, 10.66], [1.36, 5.63, 8.59], [0.7, 3.14, 10.72], [7.73, 1.5, 1.75], [3.23, 8.67, 3.19], [6.35, 5.15, 4.72], [6.43, 11.43, 6.53], [5.29, 11.96, 0.55], [10.28, 1.67, 11.7], [9.21, 0.79, 7.04], [5.97, 8.86, 1.75], [0.2, 6.68, 11.1], [7.65, 5.7, 2.13]]}}, "density": {"method": "The volume that VASP's r²SCAN gave after the learned potential's quench.", "known_error": "Against 31 measured amorphous metals it was 3% high on average, and its root-mean-square error in a change was 9%.", "g_per_cm3": 7.17}}